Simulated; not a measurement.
{"formula": "IrSi3P3", "space_group": "P2_1", "property": "band gap under pressure", "method": {"name": "r²SCAN, from cells of slightly less and more volume with the shape and atoms relaxed, at 0 K", "program": "dft", "known_error": "In our tests of r²SCAN on nine mostly stiff crystals without moments, the gap's dE/d ln V was on average 1.0 eV from the measured one and its dE/dP 7 meV per GPa, though a soft crystal's error per GPa can be many times that."}, "notes": ["The slopes leave out spin–orbit coupling, which can change them.", "The remaining notes are on the crystal's structure and ground state.", "The gap in r²SCAN is typically 20 to 30% too narrow, by our tests."], "caution": "The crystal's structure or ground state is in some doubt; see the notes after the results.", "structure": {"cell": {"a": 6.078, "b": 5.884, "c": 13.041, "beta": 90.04}, "sites": [["Ir", "2a", 0.0154, 0, 0.12], ["Ir", "2a", 0.4861, 0.9276, 0.6205], ["Si", "2a", 0.0295, 0.8787, 0.8272], ["Si", "2a", 0.1245, 0.8687, 0.5724], ["Si", "2a", 0.13, 0.8931, 0.2852], ["Si", "2a", 0.34, 0.4292, 0.8185], ["Si", "2a", 0.4161, 0.3021, 0.5489], ["Si", "2a", 0.438, 0.4614, 0.0707], ["P", "2a", 0.0596, 0.4788, 0.5705], ["P", "2a", 0.0955, 0.6177, 0.0523], ["P", "2a", 0.1445, 0.5071, 0.3191], ["P", "2a", 0.3681, 0.0424, 0.7883], ["P", "2a", 0.3866, 0.0744, 0.0729], ["P", "2a", 0.4718, 0.0408, 0.3254]], "relaxed_in": "r²SCAN", "starting_structure": "a guess, made by putting other elements into another crystal's structure, and relaxing or resizing it with learned potentials"}, "values": {"gap_slope_with_pressure_meV_per_GPa": 7.2, "gap_slope_with_log_volume_eV": -1.04, "least_direct_gap_slope_with_log_volume_eV": -1.37, "hydrostatic_bulk_modulus_GPa": 144}, "ground_state": {"method": "r²SCAN", "program": "dft", "energy_above_hull_meV_per_atom": 31, "band_gap_eV": 1.65, "band_gap_with_spin_orbit_eV": 1.6, "magnetic_order": "none"}, "notes_on_the_results": {"notes": ["With 2% less and more volume (steps of 0.02 in ln V), and the shape and atoms relaxed, the pressure changes by +3.02 and −2.75 GPa, which is a bulk modulus of 144 GPa. Each 1% of volume changes a by 0.35%, b by 0.34% and c by 0.31%, and the angles too.", "The r²SCAN gap changes by +20 meV when squeezed and by −21 meV when stretched, so dE/d ln V is −1.04 eV and dE/dP is 7.2 meV per GPa.", "The least direct gap changes by +27 meV when squeezed and by −28 meV when stretched, so its dE/d ln V is −1.37 eV and its dE/dP is 9.5 meV per GPa.", "The remaining notes are on the crystal's structure and ground state.", "The crystal lies 31 meV per atom above another structure of this formula, one from our own calculations in space group Cm."]}, "run_times": {"this_property": ["r²SCAN relaxation in a fixed cell, 7 runs (28 atoms, 100 k-points): from 31 s (3 steps) to 47 s (4 steps) on 16 vCPUs (AMD EPYC), summing to 4.7 min.", "r²SCAN single point with band energies, 3 runs (28 atoms, bands at 47 k-points): from 17 s (18 k-points) to 22 s (24 k-points) on 16 vCPUs (AMD EPYC), summing to 57 s.", "Together these used 91 vCPU-minutes."]}}